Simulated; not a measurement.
{"film": "porous organosilicate glass (SiCOH) with two methyl groups to three Si", "gas": "HF", "bond": "Si–CH₃", "reaction": "Si–CH₃ + HF → Si–F + CH₄", "method": "Plane-wave PAW DFT in VASP 6.6.1, at Γ, in fixed periodic cells with one molecule and no spin. The learned potential PET-MAD, with D3(BJ), proposed paths from each bond's roomiest sides, chose the bonds that DFT repeats, and chose the optimiser's steps. r²SCAN+rVV10 converged every minimum and saddle on its own forces at 400 eV, and relaxed down both sides of each saddle. Vibrations, and the energies that an outcome or a doubt quotes, are also at those settings. The other energies are single points at those structures, at 600 eV and with harder PAW datasets for most non-metals, in r²SCAN+rVV10, r²SCAN, rev-vdW-DF2 and PBE0-D3(BJ), of which the last three may prefer other structures. The top and the products were also tried as a triplet and with opposed spins, in r²SCAN+rVV10.", "cells": "The film is modelled by 5 periodic cells, with no surface, which were chosen from 12 for a low energy and a wide gap. Each was built from chosen groups, with no dangling bond, by Wooten, Winer and Weaire's bond switching on our own rough springs, at a chosen 1.12 g/cm³ and around a pore about 1 nm wide, so its chemistry is assumed, and a deposited film has more defects. The learned potential PET-MAD-S 1.6 then relaxed each, with or without a brief anneal, and kept whichever of 50 or more local disturbances lowered it, and r²SCAN+rVV10 relaxed it to zero stress. This record uses 3 of them, with their atoms relaxed again in VASP.", "atoms_in_a_cell": {"Si": 27, "C": 18, "O": 45, "H": 54}, "check_against_measurements": "These reactions missed our check against the literature, which is thin, and covers only H₂O and H₂ at Si–O, Ge–O, Si–Si and Si–N. With zero-point energies, r²SCAN+rVV10's lowest energies of reaction were 0.5 to 1.6 eV under four measured enthalpies, in silica, a sodium silicate and amorphous silicon, with one sign right. That mean error of 1.1 eV, or 530% of their size, misses both our first mark of 35% and the looser 0.3 eV that replaced it. Looking afterwards, we found each measured value between our lowest and typical ones, so these quickly made cells' most strained bonds are probably weaker than those that such measurements see. Only two of three measured orders were right, as H₂ came out harder to free from silicon than from its nitride. Two barriers met their mark of 25% on average, which says little: H₂'s release from silicon was 36% too high, and SiO₂'s typical barrier for H₂O matched a value that a model only extrapolates from the growth of cracks.", "known_errors": "In 14 such reactions of small molecules, all four functionals put the top too low against CCSD(T), by 0.16 to 0.23 eV on average (12 to 18%). So their agreement doesn't bound the error, and a rate may be 10³ to 10⁴ times too high at 25 °C, though tunnelling would raise the true one. Their energies of reaction were 0.03 to 0.05 eV off (4 to 8%). At 26 bonds in films, none of them a sulphide or selenide, our second DFT code agreed in r²SCAN+rVV10 to about 0.01 eV (1 to 2%). So did a 2×2×2 mesh, but for In₂O₃ and silicon's Si–Si, where it was 0.05 to 0.08 eV higher (3 to 13%). The search can miss the molecule's lowest pose near a bond, which leaves a barrier too low. The rest is by the learned potential. In a cell twice as wide, tops moved by 0.05 eV on average (3%) and products by 0.08 eV (13%), mostly down. The choice of random bonds leaves a typical value unsure by about 0.2 eV (11% of a top, and 27% of an energy of reaction), and a lowest value depends on these cells' few most strained bonds. In eight cases of silicon's compounds with no metal, a search with twice the effort moved no lowest or median top or energy of reaction by over 0.07 eV (7% of their mean size).", "definitions": "The molecule H–Y splits across one of the film's bonds M–X, to give M–Y and X–H. Here M is Si, X is C, and Y is the molecule's F. Energies over the free gas include the strain of making room in a cell of fixed volume, which a surface would spare, and which can outweigh the bonds' own energies in a dense film or for a large molecule. The molecule reacts alone, inside the film. A second molecule, a surface, a charge or a radical can lower the barrier greatly. Other reactions, as where H goes to an atom that isn't bonded to M, weren't searched, and may be easier or end lower. These products too may lie lower once they have moved further apart. The top is the path's highest saddle, and the barrier counts from the lowest minimum found before it, which is usually the intact molecule near the bond or bound to M. Its way through the film to that minimum isn't included, and may be the slower step. The potential also proposed other forms of the molecule and of the products near the path's two ends, and the ways between those and the path weren't followed. The energy of reaction is that of the products' lowest form found, with the molecule that leaves taken to the gas. Where the film relaxed lower once the gas was taken away, energies count from that. Rates are for one bond, by harmonic transition-state theory, with no tunnelling or back reaction. Only the molecule, M, X and X's own H vibrate, none more softly than 60 cm⁻¹. A prefactor goes with the barrier as given, and so holds the zero-point term. The rate at 1 bar is the rate once there times the chance that a molecule is there, in equilibrium with an ideal gas, and free energies have each gas at 1 bar. The film needn't last at these temperatures.", "search": "The cells have 54 such bonds. The potential searched 24 at random, and 24 more whose tops or products were their cell's lowest in a quicker look at the rest. At the random ones it found a saddle at 24. Those counts aren't DFT's.", "summary_eV": {"the lowest top over the free gas": {"r²SCAN+rVV10": 1.25, "r²SCAN": 1.37, "rev-vdW-DF2": 1.27, "PBE0-D3(BJ)": 1.46}, "the barrier at the bond with the lowest top": {"r²SCAN+rVV10": 1.71, "r²SCAN": 1.76, "rev-vdW-DF2": 1.72, "PBE0-D3(BJ)": 1.88}, "the lowest energy of reaction": {"r²SCAN+rVV10": -1.7, "r²SCAN": -1.82, "rev-vdW-DF2": -1.57, "PBE0-D3(BJ)": -1.53}, "a typical top over the free gas": {"r²SCAN+rVV10": 1.41, "r²SCAN": 1.51, "rev-vdW-DF2": 1.45, "PBE0-D3(BJ)": 1.6, "note": "It's over 3 bonds."}, "a typical barrier": {"r²SCAN+rVV10": 1.83, "r²SCAN": 1.83, "rev-vdW-DF2": 1.81, "PBE0-D3(BJ)": 1.93, "note": "It's over 3 bonds."}, "a typical energy of reaction": {"r²SCAN+rVV10": -1.55, "r²SCAN": -1.63, "rev-vdW-DF2": -1.39, "PBE0-D3(BJ)": -1.4, "note": "It's over 3 bonds."}}, "methods_agree_on": {"the sign of the lowest energy of reaction": true, "the sign of a typical energy of reaction": true, "the order of the bonds' tops": true, "the order of their energies of reaction": true}, "bonds": [{"cell": 1, "atoms_M_and_X": [10, 41], "chosen_for": "low products", "outcome": "The path has one saddle.", "over_the_free_gas_and_the_bare_film_eV": {"before the top": {"r²SCAN+rVV10": -0.22, "r²SCAN": -0.08, "rev-vdW-DF2": -0.13, "PBE0-D3(BJ)": -0.07}, "top": {"r²SCAN+rVV10": 1.37, "r²SCAN": 1.5, "rev-vdW-DF2": 1.52, "PBE0-D3(BJ)": 1.65}, "products": {"r²SCAN+rVV10": -1.7, "r²SCAN": -1.82, "rev-vdW-DF2": -1.57, "PBE0-D3(BJ)": -1.53}}, "barrier_eV": {"r²SCAN+rVV10": 1.59, "r²SCAN": 1.58, "rev-vdW-DF2": 1.65, "PBE0-D3(BJ)": 1.72}, "r²SCAN+rVV10": {"zero-point_energies_to_add_eV": {"before the top": 0.08, "top": -0.02, "products": 0.04}, "top's_imaginary_wavenumber_with_the_rest_of_the_film_held_per_cm": 591, "bare_film": {"M's_neighbours_Å": "O 1.62, O 1.63, O 1.63, C 1.84", "X's_neighbours_Å": "H 1.09, H 1.09, H 1.09, Si 1.84", "angles_at_X_from_M_degrees": [109, 111, 113], "distances_Å": {"M–X": 1.84}, "Bader_charges": {"M": 3.15, "X": -0.76}, "gap_at_Γ_eV": {"r²SCAN+rVV10": 6.24, "PBE0-D3(BJ)": 7.77}}, "before the top": {"distances_Å": {"M–X": 1.84, "M–Y": 3.37, "Y–H": 0.96, "X–H": 3.75}, "Bader_charges": {"M": 3.15, "X": -0.74, "Y": -0.81, "H": 0.74}, "Y's_neighbours_Å": "H 0.96", "gap_at_Γ_eV": {"r²SCAN+rVV10": 6.23, "PBE0-D3(BJ)": 7.74}}, "top": {"distances_Å": {"M–X": 2.11, "M–Y": 2.03, "Y–H": 1.25, "X–H": 1.27}, "Bader_charges": {"M": 3.19, "X": -0.7, "Y": -0.8, "H": 0.44}, "gap_at_Γ_eV": {"r²SCAN+rVV10": 6.2, "PBE0-D3(BJ)": 7.7}}, "products": {"distances_Å": {"M–Y": 1.59}, "Bader_charges": {"M": 3.27, "Y": -0.86}, "Y's_neighbours_Å": "Si 1.59", "gap_at_Γ_eV": {"r²SCAN+rVV10": 6.28, "PBE0-D3(BJ)": 7.8}}, "atoms_about_M_at_the_top_Å": "Si(M) 0.00 0.00 0.00; O -0.73 -0.08 -1.43; O -0.83 0.72 1.19; O 1.24 1.05 -0.25; H(H) 0.25 -1.74 0.51; F(Y) -1.00 -1.69 0.53; C(X) 1.48 -1.46 0.35; H 1.96 -1.34 -0.62; H 2.05 -0.97 1.14; H 1.49 -2.54 0.58; O -3.05 -1.45 -1.48; O -2.57 -0.65 2.72; H 0.46 -3.62 -1.59; O -3.82 -2.19 0.94; Si -3.59 -2.69 -0.58; O -0.59 -4.51 1.11; O -2.54 -3.93 -0.62", "rates": {"25 °C": {"log10_prefactor_per_s": 13.7, "log10_rate_once_there_per_s": -13.1, "log10_rate_at_1_bar_per_s": -17.5, "its_range_over_the_methods": [-22.1, -17.5], "free_energy_of_reaction_eV": -1.66}, "400 °C": {"log10_prefactor_per_s": 12.8, "log10_rate_once_there_per_s": 0.9, "log10_rate_at_1_bar_per_s": -4.9, "its_range_over_the_methods": [-7.0, -4.9], "free_energy_of_reaction_eV": -1.61}, "900 °C": {"log10_prefactor_per_s": 12.5, "log10_rate_once_there_per_s": 5.7, "log10_rate_at_1_bar_per_s": -0.5, "its_range_over_the_methods": [-1.7, -0.5], "free_energy_of_reaction_eV": -1.5}}}}, {"cell": 1, "atoms_M_and_X": [12, 28], "chosen_for": "being typical", "outcome": "The path has one saddle. The barrier counts from another minimum of the molecule's, which lies 0.02 eV under the path's start.", "over_the_free_gas_and_the_bare_film_eV": {"before the top": {"r²SCAN+rVV10": -0.5, "r²SCAN": -0.41, "rev-vdW-DF2": -0.46, "PBE0-D3(BJ)": -0.46}, "top": {"r²SCAN+rVV10": 1.4, "r²SCAN": 1.51, "rev-vdW-DF2": 1.43, "PBE0-D3(BJ)": 1.6}, "products": {"r²SCAN+rVV10": -1.58, "r²SCAN": -1.66, "rev-vdW-DF2": -1.42, "PBE0-D3(BJ)": -1.43}}, "barrier_eV": {"r²SCAN+rVV10": 1.9, "r²SCAN": 1.92, "rev-vdW-DF2": 1.9, "PBE0-D3(BJ)": 2.06}, "r²SCAN+rVV10": {"zero-point_energies_to_add_eV": {"before the top": 0.07, "top": -0.02, "products": 0.05}, "top's_imaginary_wavenumber_with_the_rest_of_the_film_held_per_cm": 726, "bare_film": {"M's_neighbours_Å": "O 1.62, O 1.63, O 1.63, C 1.84", "X's_neighbours_Å": "H 1.09, H 1.09, H 1.10, Si 1.84", "angles_at_X_from_M_degrees": [110, 111, 112], "distances_Å": {"M–X": 1.84}, "Bader_charges": {"M": 3.16, "X": -0.76}, "gap_at_Γ_eV": {"r²SCAN+rVV10": 6.24, "PBE0-D3(BJ)": 7.77}}, "before the top": {"distances_Å": {"M–X": 1.84, "M–Y": 4.46, "Y–H": 0.95, "X–H": 4.54}, "Bader_charges": {"M": 3.16, "X": -0.71, "Y": -0.81, "H": 0.77}, "Y's_neighbours_Å": "H 0.95", "gap_at_Γ_eV": {"r²SCAN+rVV10": 6.18, "PBE0-D3(BJ)": 7.7}}, "top": {"distances_Å": {"M–X": 2.09, "M–Y": 1.95, "Y–H": 1.22, "X–H": 1.31}, "Bader_charges": {"M": 3.2, "X": -0.68, "Y": -0.79, "H": 0.48}, "gap_at_Γ_eV": {"r²SCAN+rVV10": 6.16, "PBE0-D3(BJ)": 7.72}}, "products": {"distances_Å": {"M–Y": 1.59}, "Bader_charges": {"M": 3.28, "Y": -0.85}, "Y's_neighbours_Å": "Si 1.59", "gap_at_Γ_eV": {"r²SCAN+rVV10": 6.3, "PBE0-D3(BJ)": 7.83}}, "atoms_about_M_at_the_top_Å": "Si(M) 0.00 0.00 0.00; O -0.07 1.05 1.22; O 1.38 -0.21 -0.81; O -0.09 -1.43 0.85; H(H) -1.15 0.59 -1.27; F(Y) -0.35 1.51 -1.19; C(X) -1.72 -0.57 -1.05; H -1.32 -1.50 -1.45; H -2.39 -0.76 -0.21; H -2.35 -0.14 -1.85", "rates": {"25 °C": {"log10_prefactor_per_s": 13.2, "log10_rate_once_there_per_s": -18.9, "log10_rate_at_1_bar_per_s": -18.9, "its_range_over_the_methods": [-21.7, -18.9], "free_energy_of_reaction_eV": -1.51}, "400 °C": {"log10_prefactor_per_s": 12.3, "log10_rate_once_there_per_s": -1.9, "log10_rate_at_1_bar_per_s": -5.0, "its_range_over_the_methods": [-6.5, -5.0], "free_energy_of_reaction_eV": -1.45}, "900 °C": {"log10_prefactor_per_s": 12.0, "log10_rate_once_there_per_s": 3.8, "log10_rate_at_1_bar_per_s": -0.5, "its_range_over_the_methods": [-1.4, -0.5], "free_energy_of_reaction_eV": -1.34}}}}, {"cell": 2, "atoms_M_and_X": [23, 31], "chosen_for": "a low top", "outcome": "The path has one saddle. The barrier counts from another minimum of the molecule's, which lies 0.07 eV under the path's start.", "over_the_free_gas_and_the_bare_film_eV": {"before the top": {"r²SCAN+rVV10": -0.46, "r²SCAN": -0.39, "rev-vdW-DF2": -0.44, "PBE0-D3(BJ)": -0.41}, "top": {"r²SCAN+rVV10": 1.25, "r²SCAN": 1.37, "rev-vdW-DF2": 1.27, "PBE0-D3(BJ)": 1.46}, "products": {"r²SCAN+rVV10": -1.61, "r²SCAN": -1.71, "rev-vdW-DF2": -1.48, "PBE0-D3(BJ)": -1.45}}, "barrier_eV": {"r²SCAN+rVV10": 1.71, "r²SCAN": 1.76, "rev-vdW-DF2": 1.72, "PBE0-D3(BJ)": 1.88}, "r²SCAN+rVV10": {"zero-point_energies_to_add_eV": {"before the top": 0.08, "top": -0.02, "products": 0.04}, "top's_imaginary_wavenumber_with_the_rest_of_the_film_held_per_cm": 572, "bare_film": {"M's_neighbours_Å": "O 1.62, O 1.62, O 1.63, C 1.84", "X's_neighbours_Å": "H 1.09, H 1.09, H 1.10, Si 1.84", "angles_at_X_from_M_degrees": [110, 111, 111], "distances_Å": {"M–X": 1.84}, "Bader_charges": {"M": 3.15, "X": -0.75}, "gap_at_Γ_eV": {"r²SCAN+rVV10": 6.22, "PBE0-D3(BJ)": 7.7}}, "before the top": {"distances_Å": {"M–X": 1.84, "M–Y": 4.13, "Y–H": 0.95, "X–H": 3.04}, "Bader_charges": {"M": 3.15, "X": -0.78, "Y": -0.8, "H": 0.76}, "Y's_neighbours_Å": "H 0.95", "gap_at_Γ_eV": {"r²SCAN+rVV10": 6.25, "PBE0-D3(BJ)": 7.75}}, "top": {"distances_Å": {"M–X": 2.1, "M–Y": 2.04, "Y–H": 1.28, "X–H": 1.26}, "Bader_charges": {"M": 3.2, "X": -0.64, "Y": -0.8, "H": 0.41}, "gap_at_Γ_eV": {"r²SCAN+rVV10": 6.14, "PBE0-D3(BJ)": 7.64}}, "products": {"distances_Å": {"M–Y": 1.59}, "Bader_charges": {"M": 3.28, "Y": -0.85}, "Y's_neighbours_Å": "Si 1.59", "gap_at_Γ_eV": {"r²SCAN+rVV10": 6.3, "PBE0-D3(BJ)": 7.8}}, "atoms_about_M_at_the_top_Å": "Si(M) 0.00 0.00 0.00; O -1.44 -0.41 0.60; O 0.07 0.86 -1.36; O 0.60 -1.45 -0.48; H(H) 0.74 1.04 1.27; F(Y) -0.24 1.79 0.94; C(X) 1.56 0.09 1.40; H 2.31 -0.18 0.66; H 1.27 -0.76 2.02; H 2.03 0.84 2.05; O 2.29 2.16 -1.04; H -2.69 2.34 1.71; H -0.39 3.90 -0.80; H -0.15 2.52 3.36; H 4.26 -0.18 0.14", "rates": {"25 °C": {"log10_prefactor_per_s": 13.6, "log10_rate_once_there_per_s": -15.3, "log10_rate_at_1_bar_per_s": -15.5, "its_range_over_the_methods": [-18.7, -15.5], "free_energy_of_reaction_eV": -1.57}, "400 °C": {"log10_prefactor_per_s": 12.7, "log10_rate_once_there_per_s": -0.1, "log10_rate_at_1_bar_per_s": -3.6, "its_range_over_the_methods": [-5.2, -3.6], "free_energy_of_reaction_eV": -1.53}, "900 °C": {"log10_prefactor_per_s": 12.4, "log10_rate_once_there_per_s": 5.0, "log10_rate_at_1_bar_per_s": 0.5, "its_range_over_the_methods": [-0.5, 0.5], "free_energy_of_reaction_eV": -1.43}}}}, {"cell": 3, "atoms_M_and_X": [3, 43], "chosen_for": "being typical", "outcome": "The path has one saddle.", "over_the_free_gas_and_the_bare_film_eV": {"before the top": {"r²SCAN+rVV10": -0.44, "r²SCAN": -0.35, "rev-vdW-DF2": -0.41, "PBE0-D3(BJ)": -0.39}, "top": {"r²SCAN+rVV10": 1.42, "r²SCAN": 1.51, "rev-vdW-DF2": 1.44, "PBE0-D3(BJ)": 1.59}, "products": {"r²SCAN+rVV10": -1.58, "r²SCAN": -1.65, "rev-vdW-DF2": -1.42, "PBE0-D3(BJ)": -1.41}}, "barrier_eV": {"r²SCAN+rVV10": 1.86, "r²SCAN": 1.86, "rev-vdW-DF2": 1.85, "PBE0-D3(BJ)": 1.98}, "r²SCAN+rVV10": {"zero-point_energies_to_add_eV": {"before the top": 0.08, "top": -0.02, "products": 0.04}, "top's_imaginary_wavenumber_with_the_rest_of_the_film_held_per_cm": 745, "bare_film": {"M's_neighbours_Å": "O 1.62, O 1.63, O 1.63, C 1.83", "X's_neighbours_Å": "H 1.09, H 1.09, H 1.09, Si 1.83", "angles_at_X_from_M_degrees": [110, 110, 112], "distances_Å": {"M–X": 1.83}, "Bader_charges": {"M": 3.16, "X": -0.74}, "gap_at_Γ_eV": {"r²SCAN+rVV10": 6.33, "PBE0-D3(BJ)": 7.82}}, "before the top": {"distances_Å": {"M–X": 1.83, "M–Y": 3.61, "Y–H": 0.95, "X–H": 2.89}, "Bader_charges": {"M": 3.15, "X": -0.77, "Y": -0.79, "H": 0.75}, "Y's_neighbours_Å": "H 0.95", "gap_at_Γ_eV": {"r²SCAN+rVV10": 6.36, "PBE0-D3(BJ)": 7.87}}, "top": {"distances_Å": {"M–X": 2.08, "M–Y": 1.92, "Y–H": 1.22, "X–H": 1.31}, "Bader_charges": {"M": 3.21, "X": -0.71, "Y": -0.79, "H": 0.48}, "gap_at_Γ_eV": {"r²SCAN+rVV10": 6.29, "PBE0-D3(BJ)": 7.78}}, "products": {"distances_Å": {"M–Y": 1.58}, "Bader_charges": {"M": 3.28, "Y": -0.84}, "Y's_neighbours_Å": "Si 1.58", "gap_at_Γ_eV": {"r²SCAN+rVV10": 6.35, "PBE0-D3(BJ)": 7.87}}, "atoms_about_M_at_the_top_Å": "Si(M) 0.00 0.00 0.00; O -0.89 0.65 1.18; O 1.58 -0.29 0.24; O 0.12 1.27 -1.07; H(H) -0.76 -1.61 -0.33; F(Y) -0.32 -1.71 0.80; C(X) -1.04 -1.03 -1.48; H -1.88 -0.34 -1.58; H -0.32 -0.92 -2.29; H -1.47 -2.04 -1.58; H 1.32 -2.13 3.17", "rates": {"25 °C": {"log10_prefactor_per_s": 13.6, "log10_rate_once_there_per_s": -17.7, "log10_rate_at_1_bar_per_s": -18.1, "its_range_over_the_methods": [-20.8, -18.1], "free_energy_of_reaction_eV": -1.53}, "400 °C": {"log10_prefactor_per_s": 12.7, "log10_rate_once_there_per_s": -1.2, "log10_rate_at_1_bar_per_s": -4.9, "its_range_over_the_methods": [-6.2, -4.9], "free_energy_of_reaction_eV": -1.48}, "900 °C": {"log10_prefactor_per_s": 12.4, "log10_rate_once_there_per_s": 4.4, "log10_rate_at_1_bar_per_s": -0.4, "its_range_over_the_methods": [-1.1, -0.4], "free_energy_of_reaction_eV": -1.39}}}}, {"cell": 3, "atoms_M_and_X": [7, 28], "chosen_for": "being typical", "outcome": "The path has one saddle.", "over_the_free_gas_and_the_bare_film_eV": {"before the top": {"r²SCAN+rVV10": -0.34, "r²SCAN": -0.2, "rev-vdW-DF2": -0.18, "PBE0-D3(BJ)": -0.16}, "top": {"r²SCAN+rVV10": 1.4, "r²SCAN": 1.51, "rev-vdW-DF2": 1.49, "PBE0-D3(BJ)": 1.61}, "products": {"r²SCAN+rVV10": -1.5, "r²SCAN": -1.59, "rev-vdW-DF2": -1.32, "PBE0-D3(BJ)": -1.35}}, "barrier_eV": {"r²SCAN+rVV10": 1.74, "r²SCAN": 1.71, "rev-vdW-DF2": 1.67, "PBE0-D3(BJ)": 1.77}, "r²SCAN+rVV10": {"zero-point_energies_to_add_eV": {"before the top": 0.09, "top": -0.01, "products": 0.05}, "top's_imaginary_wavenumber_with_the_rest_of_the_film_held_per_cm": 607, "bare_film": {"M's_neighbours_Å": "O 1.62, O 1.62, O 1.64, C 1.84", "X's_neighbours_Å": "H 1.09, H 1.09, H 1.10, Si 1.84", "angles_at_X_from_M_degrees": [111, 111, 111], "distances_Å": {"M–X": 1.84}, "Bader_charges": {"M": 3.15, "X": -0.76}, "gap_at_Γ_eV": {"r²SCAN+rVV10": 6.33, "PBE0-D3(BJ)": 7.82}}, "before the top": {"distances_Å": {"M–X": 1.83, "M–Y": 3.13, "Y–H": 0.97, "X–H": 2.93}, "Bader_charges": {"M": 3.14, "X": -0.82, "Y": -0.79, "H": 0.73}, "Y's_neighbours_Å": "H 0.97", "gap_at_Γ_eV": {"r²SCAN+rVV10": 6.42, "PBE0-D3(BJ)": 7.9}}, "top": {"distances_Å": {"M–X": 2.1, "M–Y": 2.03, "Y–H": 1.27, "X–H": 1.27}, "Bader_charges": {"M": 3.2, "X": -0.7, "Y": -0.8, "H": 0.43}, "gap_at_Γ_eV": {"r²SCAN+rVV10": 6.28, "PBE0-D3(BJ)": 7.76}}, "products": {"distances_Å": {"M–Y": 1.59}, "Bader_charges": {"M": 3.28, "Y": -0.85}, "Y's_neighbours_Å": "Si 1.59", "gap_at_Γ_eV": {"r²SCAN+rVV10": 6.34, "PBE0-D3(BJ)": 7.83}}, "atoms_about_M_at_the_top_Å": "Si(M) 0.00 0.00 0.00; O -1.49 -0.20 0.57; O 0.30 1.18 -1.08; O 0.83 0.56 1.29; H(H) 0.31 -1.54 -0.88; F(Y) -0.65 -1.09 -1.59; C(X) 1.19 -1.74 0.01; H 0.91 -2.05 1.02; H 2.17 -1.26 -0.01; Si -0.49 1.68 -2.40; H 1.28 -2.66 -0.58; H -2.67 -2.02 -0.93; O -0.19 0.74 -3.69; H -1.11 -3.60 -2.54", "rates": {"25 °C": {"log10_prefactor_per_s": 14.0, "log10_rate_once_there_per_s": -15.4, "log10_rate_at_1_bar_per_s": -17.9, "its_range_over_the_methods": [-21.4, -17.9], "free_energy_of_reaction_eV": -1.44}, "400 °C": {"log10_prefactor_per_s": 13.2, "log10_rate_once_there_per_s": 0.2, "log10_rate_at_1_bar_per_s": -5.0, "its_range_over_the_methods": [-6.6, -5.0], "free_energy_of_reaction_eV": -1.39}, "900 °C": {"log10_prefactor_per_s": 12.9, "log10_rate_once_there_per_s": 5.4, "log10_rate_at_1_bar_per_s": -0.5, "its_range_over_the_methods": [-1.4, -0.5], "free_energy_of_reaction_eV": -1.28}}}}, {"cell": 3, "atoms_M_and_X": [9, 41], "chosen_for": "a low top", "outcome": "The path has one saddle. The barrier counts from another minimum of the molecule's, which lies 0.06 eV under the path's start.", "over_the_free_gas_and_the_bare_film_eV": {"before the top": {"r²SCAN+rVV10": -0.47, "r²SCAN": -0.36, "rev-vdW-DF2": -0.4, "PBE0-D3(BJ)": -0.39}, "top": {"r²SCAN+rVV10": 1.25, "r²SCAN": 1.36, "rev-vdW-DF2": 1.31, "PBE0-D3(BJ)": 1.47}, "products": {"r²SCAN+rVV10": -1.57, "r²SCAN": -1.65, "rev-vdW-DF2": -1.42, "PBE0-D3(BJ)": -1.41}}, "barrier_eV": {"r²SCAN+rVV10": 1.72, "r²SCAN": 1.72, "rev-vdW-DF2": 1.71, "PBE0-D3(BJ)": 1.86}, "r²SCAN+rVV10": {"zero-point_energies_to_add_eV": {"before the top": 0.08, "top": -0.01, "products": 0.04}, "top's_imaginary_wavenumber_with_the_rest_of_the_film_held_per_cm": 512, "bare_film": {"M's_neighbours_Å": "O 1.62, O 1.62, O 1.63, C 1.84", "X's_neighbours_Å": "H 1.09, H 1.10, H 1.10, Si 1.84", "angles_at_X_from_M_degrees": [110, 111, 111], "distances_Å": {"M–X": 1.84}, "Bader_charges": {"M": 3.15, "X": -0.72}, "gap_at_Γ_eV": {"r²SCAN+rVV10": 6.33, "PBE0-D3(BJ)": 7.82}}, "before the top": {"distances_Å": {"M–X": 1.83, "M–Y": 3.95, "Y–H": 0.96, "X–H": 3.73}, "Bader_charges": {"M": 3.15, "X": -0.81, "Y": -0.81, "H": 0.76}, "Y's_neighbours_Å": "H 0.96", "gap_at_Γ_eV": {"r²SCAN+rVV10": 6.35, "PBE0-D3(BJ)": 7.85}}, "top": {"distances_Å": {"M–X": 2.1, "M–Y": 2.09, "Y–H": 1.31, "X–H": 1.25}, "Bader_charges": {"M": 3.19, "X": -0.68, "Y": -0.8, "H": 0.4}, "gap_at_Γ_eV": {"r²SCAN+rVV10": 6.28, "PBE0-D3(BJ)": 7.77}}, "products": {"distances_Å": {"M–Y": 1.59}, "Bader_charges": {"M": 3.27, "Y": -0.85}, "Y's_neighbours_Å": "Si 1.59", "gap_at_Γ_eV": {"r²SCAN+rVV10": 6.41, "PBE0-D3(BJ)": 7.92}}, "atoms_about_M_at_the_top_Å": "Si(M) 0.00 0.00 0.00; O 1.22 -0.43 -0.96; O -0.72 -1.08 0.95; O -1.15 0.43 -1.08; H(H) 0.74 1.15 1.16; F(Y) 1.47 0.11 1.48; C(X) -0.09 1.97 0.73; H -1.14 1.91 1.00; H 0.06 2.47 -0.23; H 0.39 2.59 1.50; Si -0.40 -1.94 2.32; Si 2.67 -1.19 -0.94; H 0.48 -0.15 3.74; H 3.86 0.41 0.45; H 3.19 0.75 3.40", "rates": {"25 °C": {"log10_prefactor_per_s": 13.6, "log10_rate_once_there_per_s": -15.3, "log10_rate_at_1_bar_per_s": -15.6, "its_range_over_the_methods": [-18.9, -15.6], "free_energy_of_reaction_eV": -1.53}, "400 °C": {"log10_prefactor_per_s": 12.9, "log10_rate_once_there_per_s": 0.0, "log10_rate_at_1_bar_per_s": -3.7, "its_range_over_the_methods": [-5.3, -3.7], "free_energy_of_reaction_eV": -1.48}, "900 °C": {"log10_prefactor_per_s": 12.6, "log10_rate_once_there_per_s": 5.2, "log10_rate_at_1_bar_per_s": 0.4, "its_range_over_the_methods": [-0.6, 0.4], "free_energy_of_reaction_eV": -1.39}}}}], "run_times": ["r²SCAN+rVV10 relaxation of the film alone, in VASP, 3 runs (144 atoms): 348 to 541 s each on 16 vCPUs (AMD EPYC).", "a search for the reaction's paths with the learned potential PET-MAD and D3(BJ), 3 runs (146 atoms): 3,166 to 3,757 s each on 8 vCPUs (AMD EPYC).", "r²SCAN+rVV10 search for the saddle and its two sides, in VASP, with the learned potential PET-MAD choosing the steps, 6 runs (146 atoms): 2,746 to 6,557 s each on 16 vCPUs (AMD EPYC, Intel Xeon).", "r²SCAN+rVV10 relaxation of the products, in VASP, with the learned potential PET-MAD choosing the steps, 12 runs (141 atoms): 243 to 865 s each on 16 vCPUs (AMD EPYC, Intel Xeon).", "single points in r²SCAN+rVV10, then rev-vdW-DF2, then r²SCAN, then PBE0-D3(BJ), in VASP, 23 runs (2 to 146 atoms): 166 to 2,989 s each on 16 vCPUs (AMD EPYC, Intel Xeon).", "r²SCAN+rVV10 vibrations of the reacting atoms, by finite differences, in VASP, 24 runs (141 to 146 atoms): 682 to 3,571 s each on 16 vCPUs (AMD EPYC, Intel Xeon).", "r²SCAN+rVV10 single points with no spin, opposed spins and as a triplet, in VASP, 12 runs (141 to 146 atoms): 645 to 3,133 s each on 16 vCPUs (AMD EPYC, Intel Xeon).", "r²SCAN+rVV10 relaxation of the film once the gas is taken out, in VASP, with the learned potential PET-MAD choosing the steps, 6 runs (144 atoms): 385 to 750 s each on 16 vCPUs (AMD EPYC, Intel Xeon).", "r²SCAN+rVV10 relaxation and vibrations of the free gas, in VASP, 2 runs (2 to 5 atoms): 341 to 632 s each on 16 vCPUs (Intel Xeon)."]}